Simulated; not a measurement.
{"formula": "MgZnSe2", "space_group": "P-4m2", "property": "a dopant's or impurity's charge states, levels and formation energy", "of": {"defect": "Li on Mg's site"}, "series": ["Guests on Mg's site in MgZnSe2 (P-4m2)", "Li on Mg's site in different crystals"], "results": {"r²SCAN+rVV10": {"method": {"name": "r²SCAN+rVV10 supercell at one k-point, searched from several starting structures in PBEsol, corrected for its size, and set against HSE06's band edges, with the energies of the states that are stable or nearly so from a larger supercell of 96 atoms", "program": "VASP 6.6.1 for the supercells and the alignment of the band edges, and our DFT code for the host's permittivities, gap in HSE06 and competing phases, with our own scripts for the search, the relaxations and the size correction", "known_error": "As it's run here, 23 levels of single acceptors were 0.20 eV from measured ones on average, or 48% of their mean depth, and mostly too deep. It gave no value for 1 more, which may be the harder ones. The tests of the method as it's run here weren't blind: the calculation, and our rules for which values count, were refined after results on those cases had been seen, though nothing was fitted to them. With earlier builds and no larger supercell, a blind test missed our pass mark on 15 acceptors, whose depths were 0.20 eV from measured ones on average (75% of the mean depth), and mostly too large. Localised holes have come out as much as 0.8 eV too deep, which for Zn in Ga₂O₃ was 108% of the measured depth. Formation energies were checked only for 8 interstitial 3d metals in Si, and were 0.43 eV (16%) from measured ones on average, and mostly too low.", "formation_energies": "They are VASP's, all shifted by under 0.01 eV, which is our DFT code's difference from it on single points at a charge of −1, each with its own elements. That is because VASP's PAW files here are lighter."}, "values": {"host_band_gap_in_HSE06_eV": 2.94, "stable_charges": [1, 0, -1], "transition_levels": [{"charges": "+1/0", "above_valence_band_eV": null, "below_conduction_band_eV": null}, {"charges": "0/-1", "rests_on": "the carrier's orbital in the distorted cell without it, which avoids self-interaction", "above_valence_band_eV": 0.61, "below_conduction_band_eV": 2.33, "kind": "hole localised at the defect"}], "formation_energy_with_fermi_level_at_valence_band_top_eV": {"+1": 0.95, "0": 1.0, "-1": 1.61}, "formation_energy_with_fermi_level_in_mid_gap_eV": 0.14, "growth_for_these_energies": {"favours_the_defect": "most", "chemical_potentials_from_elements_at_0_K_eV": {"Li": -2.1, "Mg": -2.88}, "in_equilibrium_with": ["the phases into which the crystal would decompose, in its place", "solid MgSe₂ from the Materials Project", "solid Li₂Se from the Materials Project", "solid MgSe from the Materials Project"]}, "unpaired_electrons": {"+1": 0, "0": 1, "-1": 0}, "capture_of_a_carrier": {"charge_before": 0, "captures": "electron", "zero_phonon_line_eV": 2.33, "relaxation_energy_eV": 0.47, "mean_phonon_energy_meV": 28, "huang_rhys_factor": 16.7, "classical_barrier_to_nonradiative_capture_eV": 1.87, "emission_peak_if_radiative_eV": 1.87, "emission_width_at_300_K_eV": 0.38}}, "bader_charges": {"method": "Bader's partition of r²SCAN+rVV10's density in our DFT code, on VASP's structures and spins, in units of e. They are usually much smaller than formal charges.", "by_the_cell's_charge": {"+1": {"guest": 0.87, "atom_that_it_replaces": 1.65, "nearest_neighbours": [{"element": "Se", "count": 4, "mean_charge": -0.93, "in_the_perfect_crystal": -1.25}]}, "−1": {"guest": 0.87, "atom_that_it_replaces": 1.65, "nearest_neighbours": [{"element": "Se", "count": 4, "mean_charge": -1.18, "in_the_perfect_crystal": -1.25}]}}}, "second_code": {"method": "Our DFT code repeated the stable states in r²SCAN+rVV10 as single points on VASP's structures and spins, with its own PAW files and its own energies of the elements. It then searched each for a lower electronic state, with the spin free and the atoms held. The structures, the band edges, any change in a larger supercell and any hydrogen-like estimate are taken from the first calculation, so those aren't checked. For a localised carrier only the closed shell at its structure was repeated, since its energy is taken from that.", "levels_above_valence_band": {"(0/−1)": {"VASP_eV": 0.61, "dft_eV": 0.61, "difference_as_percent_of_the_gap": 0.0}}, "formation_energy_from_the_elements_in_mid_gap": {"VASP_eV": 0.92, "dft_eV": 0.92, "difference_as_percent": -0.1}, "search_by_charge": {"+1": "It found no state more than 0.05 eV lower.", "−1": "It found no state more than 0.05 eV lower."}}}, "HSE06": {"method": {"name": "HSE06 supercell at one k-point, with the atoms relaxed from where r²SCAN+rVV10 left them after a search in PBEsol, and corrected for its size, with r²SCAN+rVV10's changes of energy in a larger supercell of 96 atoms", "program": "Our DFT code, after the semilocal runs in VASP 6.6.1, with our own scripts for the search, the relaxations and the size correction", "known_error": "As it's run here, 22 levels of single acceptors were 0.12 eV from measured ones on average, or 29% of their mean depth. It gave no value for 2 more, which may be the harder ones. The tests of the method as it's run here weren't blind: the calculation, and our rules for which values count, were refined after results on those cases had been seen, though nothing was fitted to them. It usually binds a localised hole less deeply than the study in r²SCAN does."}, "values": {"host_band_gap_eV": 2.94, "stable_charges": [1, -1], "transition_levels": [{"charges": "+1/-1", "above_valence_band_eV": 0.45, "below_conduction_band_eV": 2.49}]}}, "DD-RSH-CAM": {"method": {"name": "DD-RSH-CAM supercell at one k-point, with the atoms relaxed from where r²SCAN+rVV10 left them after a search in PBEsol, and corrected for its size, with r²SCAN+rVV10's changes of energy in a larger supercell of 96 atoms", "program": "Our DFT code, after the semilocal runs in VASP 6.6.1, with our own scripts for the search, the relaxations and the size correction", "known_error": "As it's run here, 20 levels of single acceptors were 0.53 eV from measured ones on average, or 122% of their mean depth, and mostly too deep. We count that as a miss. It gave no value for 4 more, which may be the harder ones. The tests of the method as it's run here weren't blind: the calculation, and our rules for which values count, were refined after results on those cases had been seen, though nothing was fitted to them. Localised holes have come out over 1 eV too deep, which for Li in MgO is over 150% of the measured depth."}, "values": {"host_band_gap_eV": 3.75, "stable_charges": [1, -1], "transition_levels": [{"charges": "+1/-1", "above_valence_band_eV": 0.81, "below_conduction_band_eV": 2.94}]}}}, "agreement": "The functionals r²SCAN+rVV10, HSE06 and DD-RSH-CAM agree that this defect can turn positive (a donor level) or negative (an acceptor level), but not on its charges: in r²SCAN+rVV10 it is stable at a charge of +1, 0 and −1; in HSE06 and DD-RSH-CAM at +1 and −1. A level counts here however deep it is, and needn't dope the crystal. The one level that can be compared is (+1/−1): HSE06 and DD-RSH-CAM put it 15% and 22% of the way up their gaps, and differ by 7% of the gap. Levels that aren't settled in r²SCAN+rVV10 are left out of this comparison, and may differ more. These results aren't independent: the hybrids start from r²SCAN+rVV10's structures and spins, or from each other's, and try no other charge, and r²SCAN+rVV10 takes HSE06's band edges.", "formation_energy_from_the_elements_in_mid_gap": {"about": "The guest comes from its element at 0 K, and any atom that it replaces returns to its own, so no compound limits their chemical potentials. The Fermi level is in the middle of HSE06's gap, and each method has its own lowest charge there. The elements have r²SCAN's structures and magnetic orders in each method, but for weak moments and moves worth under 0.05 eV, and any change that r²SCAN found in a larger supercell is added in each. Unless it's noted otherwise, the r²SCAN and rev-vdW-DF2 values are VASP's, shifted by our DFT code's difference from it on single points in r²SCAN. The HSE06 value comes from the same code and supercells as its levels, with no dispersion forces. The rev-vdW-DF2 value comes from single points in VASP on r²SCAN's structures and spins, at each charge within 0.5 eV of the lowest in r²SCAN. HSE06's and rev-vdW-DF2's formation energies haven't been checked against measurements.", "r²SCAN+rVV10": {"program": "VASP, shifted towards our DFT code", "charge": -1, "energy_eV": 0.92}, "HSE06": {"program": "our DFT code", "charge": -1, "energy_eV": 0.89, "by_charge_with_fermi_level_at_valence_band_top_eV": {"+1": 1.46, "−1": 2.37}}, "rev-vdW-DF2": {"program": "VASP, shifted towards our DFT code", "charge": -1, "energy_eV": 0.79}, "agreement": {"on_the_sign": "they agree", "spread_eV": 0.13, "spread_as_percent_of_the_mean_size": 15}}, "explaining_quantities": {"about": "These are for the first supercell, and the charges that came out stable, except those whose energy is only an estimate. Each functional relaxes from the last one's structure, and stops once it's predicted to gain under 8 meV more (16 in r²SCAN, after its first step), so distances may be a few hundredths of an Å off its own minimum, or still the last one's. One k-point can split bonds that should be equal, by as much as 6% for a soft centre in a narrow gap, and so a splitting of that size doesn't show a real distortion. A guest's move off its site may be false too. Orbitals are Kohn–Sham ones at the supercell's one k-point, which misses the band edges, and count from that functional's own valence-band top with no correction for the cell's charge, so they aren't transition levels. The nearest atoms needn't all be bonded.", "host_band_edges_on_r²SCAN+rVV10's_structure_with_the_mean_potentials_aligned": {"r²SCAN+rVV10": {"valence_band_top_eV": 0.0, "conduction_band_bottom_eV": 2.42}, "HSE06": {"valence_band_top_eV": -0.35, "conduction_band_bottom_eV": 2.6}}, "host_static_permittivity_in_r²SCAN_principal_values": [7.8, 8.1, 8.1], "r²SCAN+rVV10": {"moments_and_shares": "within VASP's atomic spheres", "nearest_atoms_of_the_replaced_atom_Å": {"Se": [2.55, 2.55, 2.55, 2.55]}, "by_charge": {"+1": {"nearest_atoms_Å": {"Se": [2.36, 2.36, 2.47, 2.49]}, "guest_off_its_site_Å": 0.43, "largest_move_of_a_host_atom_Å": 0.94, "the_cell's_moment_μB": 0, "highest_filled_orbital": {"eV": -0.08, "percent_on_the_guest": 2}, "lowest_empty_orbital": {"eV": 1.9, "percent_on_the_guest": 0}}, "0": {"nearest_atoms_Å": {"Se": [2.44, 2.44, 2.49, 2.87]}, "guest_off_its_site_Å": 0.17, "largest_move_of_a_host_atom_Å": 0.18, "percent_of_the_trapped_carrier_on_the_guest": 1}, "-1": {"no_atom_moved_in_this_functional": true, "nearest_atoms_Å": {"Se": [2.48, 2.48, 2.48, 2.49]}, "guest_off_its_site_Å": 0.0, "largest_move_of_a_host_atom_Å": 0.07, "the_cell's_moment_μB": 0, "highest_filled_orbital": {"eV": 0.01, "percent_on_the_guest": 1}, "lowest_empty_orbital": {"eV": 3.47, "percent_on_the_guest": 0}}}}, "HSE06": {"moments_and_shares": "Hirshfeld's and Voronoi's, in our DFT code", "nearest_atoms_of_the_replaced_atom_Å": {"Se": [2.54, 2.54, 2.54, 2.54]}, "by_charge": {"+1": {"nearest_atoms_Å": {"Se": [2.35, 2.35, 2.47, 2.49]}, "guest_off_its_site_Å": 0.43, "largest_move_of_a_host_atom_Å": 0.97, "the_cell's_moment_μB": 0, "highest_filled_orbital": {"eV": -0.13, "percent_on_the_guest": 3}, "lowest_empty_orbital": {"eV": 2.83, "percent_on_the_guest": 1}}, "-1": {"no_atom_moved_in_this_functional": true, "nearest_atoms_Å": {"Se": [2.48, 2.48, 2.48, 2.48]}, "guest_off_its_site_Å": 0.0, "largest_move_of_a_host_atom_Å": 0.07, "the_cell's_moment_μB": 0, "highest_filled_orbital": {"eV": -0.02, "percent_on_the_guest": 3}, "lowest_empty_orbital": {"eV": 4.06, "percent_on_the_guest": 1}}}}, "DD-RSH-CAM": {"moments_and_shares": "Hirshfeld's and Voronoi's, in our DFT code", "nearest_atoms_of_the_replaced_atom_Å": {"Se": [2.54, 2.54, 2.54, 2.54]}, "by_charge": {"+1": {"nearest_atoms_Å": {"Se": [2.35, 2.35, 2.46, 2.48]}, "guest_off_its_site_Å": 0.43, "largest_move_of_a_host_atom_Å": 0.97, "the_cell's_moment_μB": 0, "highest_filled_orbital": {"eV": -0.12, "percent_on_the_guest": 3}, "lowest_empty_orbital": {"eV": 3.52, "percent_on_the_guest": 1}}, "-1": {"no_atom_moved_in_this_functional": true, "nearest_atoms_Å": {"Se": [2.47, 2.47, 2.47, 2.48]}, "guest_off_its_site_Å": 0.0, "largest_move_of_a_host_atom_Å": 0.07, "the_cell's_moment_μB": 0, "highest_filled_orbital": {"eV": 0.0, "percent_on_the_guest": 4}, "lowest_empty_orbital": {"eV": 4.88, "percent_on_the_guest": 1}}}}}, "structure": {"host": {"relaxed_in": "r²SCAN+rVV10", "relaxed_by": "our DFT code", "cell": {"a": 4.081, "c": 5.816}, "sites": [["Mg", "1a", 0, 0, 0], ["Zn", "1c", 0.5, 0.5, 0.5], ["Se", "2g", 0, 0.5, 0.2628]], "starting_structure": "an ordered model of a disordered alloy, made by putting other elements into a structure from the Materials Project or the Crystallography Open Database and relaxing it with the learned potential PET-OMat"}, "defect_in_r²SCAN+rVV10": {"supercell_vectors_Å": [[-4.081, -8.161, -5.816], [4.081, -8.161, 5.816], [-8.161, 4.081, 5.816]], "the_16_nearest_atoms_from_the_guest_by_charge_Å": {"+1": [["Se", -0.37, -1.79, 1.49], ["Se", 1.75, 0.35, -1.55], ["Se", -0.99, 2.09, 0.88], ["Se", -2.11, 0.92, -0.95], ["Zn", 1.68, -1.66, 2.72], ["Zn", 1.6, -1.71, -2.77], ["Mg", 3.81, 0.25, -0.12], ["Mg", -0.26, -3.86, 0.09], ["Zn", -2.35, -1.8, 2.88], ["Zn", 1.73, 2.34, -2.94], ["Mg", -0.4, 4.37, -0.22], ["Se", 3.78, -1.73, 1.47], ["Zn", -2.64, 2.25, 2.78], ["Mg", -4.43, 0.35, 0.09], ["Se", 1.69, -3.82, -1.53], ["Zn", -2.33, 2.56, -2.85]], "0": [["Se", 2.02, 0.08, -1.35], ["Se", -2.02, 0.07, -1.37], ["Se", 0.0, -1.83, 1.69], ["Se", 0.01, 2.2, 1.84], ["Zn", 2.05, -1.93, -2.72], ["Zn", -2.02, -1.94, -2.74], ["Mg", 0.01, -3.92, 0.21], ["Zn", 2.06, 2.06, -2.75], ["Zn", -2.05, 2.05, -2.77], ["Mg", 4.04, 0.06, 0.16], ["Mg", -4.05, 0.05, 0.14], ["Mg", 0.0, 4.12, 0.04], ["Zn", 2.02, -1.97, 3.05], ["Zn", -2.01, -1.97, 3.06], ["Zn", -2.12, 2.09, 3.13], ["Zn", 2.14, 2.1, 3.15]], "-1": [["Se", 0.0, 1.99, 1.49], ["Se", 0.0, -1.99, 1.49], ["Se", 1.98, 0.0, -1.5], ["Se", -1.98, 0.0, -1.5], ["Mg", -4.03, 0.0, -0.03], ["Mg", 4.03, 0.0, -0.03], ["Mg", -0.01, -4.03, 0.02], ["Mg", 0.0, 4.03, 0.02], ["Zn", -1.99, 2.05, 2.87], ["Zn", -1.99, -2.04, 2.88], ["Zn", 1.99, 2.05, 2.88], ["Zn", 1.99, -2.06, 2.88], ["Zn", -2.04, 1.99, -2.89], ["Zn", -2.05, -1.99, -2.89], ["Zn", 2.04, 1.99, -2.9], ["Zn", 2.05, -1.99, -2.9]]}}}, "notes": {"on all the methods": ["Charges from +3 to −1 were calculated, in a supercell of 48 atoms whose images lie 10.8 Å apart. There, at one mean-value k-point, away from Γ, VASP relaxed 39 defect structures with PBEsol, and then, with r²SCAN+rVV10, the best at each charge that the defect held. A relaxation stops, often at its first step in the second functional, once it is predicted to gain under 4 meV more in the first or 8 meV in the second (16 after its first step), and that gain is counted. One that runs out of steps may have up to 50 meV left. The size correction (after Kumagai and Oba) uses a static permittivity of 7.8 to 8.1 by axis. Of the structures in PBEsol, 16 began from random distortions, at charges of +1 and −1. Where PBEsol left other forms near the best there, the lowest few were relaxed in r²SCAN+rVV10 too. Last, four in PBEsol began from the best structure of a nearby charge. That stage found no clearly lower state that is counted.", "This Li has no valence electron left to give once the defect's charge is −1, so at +1 the further holes are on the host's atoms.", "Only the nearest neighbours are listed, so longer bonds may be left out.", "Every value leaves out spin–orbit coupling, which in r²SCAN+rVV10 narrows the host's gap by 0.12 eV (5%).", "The host was relaxed with its symmetry kept. On a coarser k-mesh that both codes took, VASP's gap with the supercell's PAW files differs from our DFT code's in HSE06 by −0.015 eV (−0.5%), and in DD-RSH-CAM by −0.023 eV (−0.6%).", "DD-RSH-CAM's share of exact exchange comes from the electronic permittivity in r²SCAN, and wasn't made self-consistent. Fitted to the screening in the random-phase approximation on r²SCAN's bands, its inverse range is 1.19 Å⁻¹.", "The search can still miss a lower structure. In 91 settled defects of a random sample, twelve further random starting structures at each charge that they held lowered the least energy at some Fermi level by over 0.1 eV in 11, in r²SCAN's first supercell. The median of those falls was 0.4 eV (17% of the gap), and the largest 1.9 eV. Counting unstable charges too, 27 of 424 states fell by over 0.1 eV. This record's values include no such further random structures.", "To scale any error here, 0.1 eV is 3.4% of this crystal's gap in HSE06. The tests and other runs of ours that the methods' notes cite mostly used earlier builds of the programs."], "on r²SCAN+rVV10": ["Aligned by the mean electrostatic potential, HSE06's valence-band top lies 0.35 eV below r²SCAN+rVV10's, and its conduction-band bottom 0.18 eV above r²SCAN+rVV10's, whose gap is 2.42 eV with the supercell's settings. Unless it is said below, a deep level stays put while those edges move, so its depth changes by that edge's shift.", "With r²SCAN+rVV10, VASP also relaxed the states that are stable or nearly so in a larger supercell, of 96 atoms whose images lie 14.2 Å apart, and corrected them likewise. That changed their energies by −0.07 eV at +1, +0.05 eV at 0 with the hole trapped, +0.05 eV at 0 with the hole trapped in another way and −0.01 eV at −1. The results include those changes, while the structures and the relaxation that follows a capture are the first cell's. Any other charge takes the change of the nearest one that was repeated without a trapped carrier. Counting from the valence-band top, the first cell alone gave (0/−1) at 0.68 eV.", "The level (+1/0) isn't settled, since if the localised hole comes out too deep, it comes out too near the valence band. The crossing (+1/−1) doesn't depend on that, and lies 0.33 eV above the valence-band top. At the level (0/−1) the hole is localised on a single Se (one with 1 Li, 1 Mg and 2 Zn neighbours). Its energy is taken from the orbital that it empties, in the distorted cell with that orbital filled, since r²SCAN would spread it out, and moves with the valence-band top from r²SCAN to HSE06.", "At a charge of −1, it has 4 Se at 2.48 Å, where Mg had 4 Se at 2.55 Å. At a charge of +1, it has 4 Se at 2.36 to 2.49 Å, where Mg had 4 Se at 2.55 Å, and lies 0.4 Å off the site, and 2 Se atoms have moved 0.9 Å off their sites, and two Se have formed a bond of 2.44 Å. At a charge of 0 the defect has the localised hole. 55% of its orbital is on one Se, with 17% in all on two more Se nearby. The first Se's 2 bonds to Zn, of 2.43 Å, lengthen by 0.07 Å, its bond to Li, of 2.48 Å, lengthens by 0.39 Å, and its bond to Mg, of 2.52 Å, lengthens by 0.10 Å. The Se moves 0.28 Å relative to those neighbours.", "These energies put the crystal 29 meV per atom above its competing phases of other formulas, which is within the functional's error, so it is taken as level with them, which narrows the chemical potentials' range or fixes them.", "At a charge of 0 the defect can capture an electron from the conduction-band bottom, which frees 2.33 eV. The atoms then move, by 3.5 amu^½ Å in mass-weighted distance, and give 0.47 eV to phonons, so the emission peaks at 1.87 eV. Of that relaxation, 0.12 eV is the correction for the cell's size, mostly for the ions' polarisation beyond it. The motion and its forces are only those within the cell. By the forces that set off that motion, the phonons' mean energy is 28 meV, and so the Huang–Rhys factor is 17. That makes the band 0.27 eV wide at half its height in the cold, and 0.38 eV at 300 K. The two states' parabolas cross 1.9 eV up, which is the classical barrier to capture without light. Any error in HSE06's gap passes into these energies. Stiff modes rule the phonons' mean energy, so the Huang–Rhys factor is a lower bound. In our tests of an earlier version of this method in GaN, emission peaks were 0.15 to 0.9 eV too low, or 4 to 26% of its gap.", "These numbers aren't settled, and are only for information. Counted from the valence-band top, the runs put the level (+1/0) at 0.05 eV.", "With the Fermi level less than 1.33 eV below the conduction-band bottom its energy is below zero, so it would form until it had pushed the Fermi level back.", "The charge 0 is stable by only 0.28 eV, which is within this method's error, so it may not be stable at all. HSE06 often makes so wide a gap too narrow, by a few tenths of an eV or, in the widest, by over 2 eV, so levels may lie further from one edge or both than is given, and one just inside the true gap may be missed. The edges' error also passes into the formation energies of charged states, and of those with a shallow or localised carrier.", "The chemical potentials rest on energies at 0 K in r²SCAN+rVV10, by our DFT code, of the elements, the host and any competing phases, each relaxed within its symmetry and searched for lower magnetic states in small cells. Those phases were picked from lists of known and predicted crystals by earlier calculations and learned potentials' estimates, so one may have been missed. Unmeasured cells that seem to be only the host with a little of the guest weren't counted."], "on HSE06": ["Our DFT code then relaxed the perfect cell and five of the defect's structures in HSE06, on the same lattice but without dispersion forces. The perfect cell's atoms moved by up to 0.01 Å, which gained 0.00 eV, and the defect's structures were given the same moves beforehand. The valence-band top and the gap of 2.94 eV are HSE06's by our DFT code for the crystal's own cell, whose atoms were relaxed likewise, but on a k-mesh and with its symmetry kept. That hardly changed the gap.", "At each structure's end our DFT code searched for a lower electronic state, with the net spin free. The atoms were held in that search, so it can miss a state that is lower only once they have moved. For the states that count it found none more than 0.03 eV lower.", "With r²SCAN+rVV10, VASP also relaxed the states that are stable or nearly so in a larger supercell, of 96 atoms whose images lie 14.2 Å apart, and corrected them likewise. That changed their energies by −0.07 eV at +1, +0.05 eV at 0 and −0.01 eV at −1. HSE06 wasn't run in that cell, and its energies at those charges are given the same changes. Any other charge takes the change of the nearest one that was repeated without a trapped carrier. Where its own hole is spread and not trapped, that state takes the change of the one without it.", "As the Fermi level rises through the gap, the defect's charge goes from +1 to −1. (+1/−1) lies 0.45 eV above the valence-band top and 2.49 eV below the conduction-band bottom. It takes more than one electron at once (negative U), and there the charge 0 lies 0.20 eV higher.", "Counting from the valence-band top, the study from r²SCAN+rVV10's energies, in the same gap, has (+1/0) unsettled at 0.05 eV; (0/−1) at 0.61 eV. That study's energy at a charge of 0 isn't plain r²SCAN's, whose self-interaction tends to spread a carrier. The trapped hole's energy is taken from its orbital, as calculated in the same structure without that carrier.", "At a charge of −1, it has 4 Se at 2.48 Å, where Mg had 4 Se at 2.55 Å. At a charge of +1, it has 4 Se at 2.35 to 2.49 Å, where Mg had 4 Se at 2.55 Å, and lies 0.4 Å off the site, and 2 Se atoms have moved 0.9 to 1.0 Å off their sites, and two Se have formed a bond of 2.38 Å.", "The defect's own relaxation in HSE06 gained 0.01 eV at +1, 0.01 eV at 0 and 0.00 eV at −1. With self-interaction taken out, the study in r²SCAN traps a hole 0.61 eV from the valence-band top, at a charge of 0. Methods can differ by half an eV or more on such a carrier, even on one structure.", "The following capture's numbers are only for information, and aren't settled, since one of its two states isn't counted as stable. At a charge of 0 the defect can capture an electron from the conduction-band bottom, which frees 2.69 eV. The atoms then move, by 1.7 amu^½ Å in mass-weighted distance, and give 0.23 eV to phonons, so the emission peaks at 2.46 eV. Of that relaxation, 0.10 eV is the correction for the cell's size, mostly for the ions' polarisation beyond it. The motion and its forces are only those within the cell. By the forces that set off that motion, the phonons' mean energy is 33 meV, and so the Huang–Rhys factor is 6.9. That makes the band 0.20 eV wide at half its height in the cold, and 0.27 eV at 300 K. The two states' parabolas cross 6.7 eV up, which is the classical barrier to capture without light. Any error in HSE06's gap passes into these energies. This capture is at the level (0/−1), 0.25 eV above the valence-band top and 2.69 eV below the conduction-band bottom. That isn't among the levels above, since the state at a charge of 0 misses being stable by 0.20 eV where it comes nearest. In that state, with one unpaired electron and 50% of the atoms' spin on two Se, it has 4 Se at 2.44 to 2.58 Å, where Mg had 4 Se at 2.55 Å.", "These further numbers aren't settled. A state at a charge of +2 isn't counted, since a carrier is held only weakly or loosely, and a distortion that wasn't calculated might trap it. If it is counted, then by HSE06's own states, at +2, +1, 0 and −1, the uncounted state at a charge of +2 misses being stable by 0.48 eV.", "HSE06 often makes so wide a gap too narrow, by a few tenths of an eV or, in the widest, by over 2 eV, so levels may lie further from one edge or both than is given, and one just inside the true gap may be missed."], "on DD-RSH-CAM": ["Our DFT code then relaxed the perfect cell and five of the defect's structures in DD-RSH-CAM, on the same lattice but without dispersion forces. The perfect cell's atoms moved by up to 0.02 Å, which gained 0.04 eV, and the defect's structures were given the same moves beforehand. The valence-band top and the gap of 3.75 eV are DD-RSH-CAM's by our DFT code for the crystal's own cell, whose atoms were relaxed likewise, but on a k-mesh and with its symmetry kept. That widened the gap by 0.01 eV. DD-RSH-CAM's share of exact exchange falls from 100% at short range to 19% at long range, which is the inverse of the crystal's electronic permittivity, and is half way between at 0.4 Å.", "At each structure's end our DFT code searched for a lower electronic state, with the net spin free. The atoms were held in that search, so it can miss a state that is lower only once they have moved. For the states that count it found none more than 0.03 eV lower.", "With r²SCAN+rVV10, VASP also relaxed the states that are stable or nearly so in a larger supercell, of 96 atoms whose images lie 14.2 Å apart, and corrected them likewise. That changed their energies by −0.07 eV at +1, +0.05 eV at 0 and −0.01 eV at −1. DD-RSH-CAM wasn't run in that cell, and its energies at those charges are given the same changes. Any other charge takes the change of the nearest one that was repeated without a trapped carrier. Where its own hole is spread and not trapped, that state takes the change of the one without it.", "As the Fermi level rises through the gap, the defect's charge goes from +1 to −1. (+1/−1) lies 0.81 eV above the valence-band top and 2.94 eV below the conduction-band bottom. It takes more than one electron at once (negative U), and there the charge 0 lies 0.23 eV higher.", "Counting from the valence-band top, the study from r²SCAN+rVV10's energies, in HSE06's gap of 2.9 eV, has (+1/0) unsettled at 0.05 eV; (0/−1) at 0.61 eV. That puts (0/−1) 2.33 eV below HSE06's conduction-band bottom. That study's energy at a charge of 0 isn't plain r²SCAN's, whose self-interaction tends to spread a carrier. The trapped hole's energy is taken from its orbital, as calculated in the same structure without that carrier.", "At a charge of −1, it has 4 Se at 2.47 Å, where Mg had 4 Se at 2.54 Å. At a charge of +1, it has 4 Se at 2.35 to 2.48 Å, where Mg had 4 Se at 2.54 Å, and lies 0.4 Å off the site, and 2 Se atoms have moved 0.9 to 1.0 Å off their sites, and two Se have formed a bond of 2.37 Å.", "The defect's own relaxation in DD-RSH-CAM gained 0.19 eV at +2, 0.01 eV at +1, 0.01 eV at 0 and 0.00 eV at −1. With self-interaction taken out, the study in r²SCAN traps a hole 0.61 eV from the valence-band top, at a charge of 0. Methods can differ by half an eV or more on such a carrier, even on one structure.", "The following capture's numbers are only for information, and aren't settled, since one of its two states isn't counted as stable. At a charge of 0 the defect can capture an electron from the conduction-band bottom, which frees 3.18 eV. The atoms then move, by 3.6 amu^½ Å in mass-weighted distance, and give 0.52 eV to phonons, so the emission peaks at 2.65 eV. Of that relaxation, 0.11 eV is the correction for the cell's size, mostly for the ions' polarisation beyond it. The motion and its forces are only those within the cell. By the forces that set off that motion, the phonons' mean energy is 28 meV, and so the Huang–Rhys factor is 19. That makes the band 0.28 eV wide at half its height in the cold, and 0.41 eV at 300 K. The two states' parabolas cross 3.4 eV up, which is the classical barrier to capture without light. Any error in DD-RSH-CAM's gap passes into these energies. This capture is at the level (0/−1), 0.58 eV above the valence-band top and 3.18 eV below the conduction-band bottom. That isn't among the levels above, since the state at a charge of 0 misses being stable by 0.23 eV where it comes nearest. In that state, with one unpaired electron and 60% of the atoms' spin on one Se, it has 4 Se at 2.42 to 2.87 Å, where Mg had 4 Se at 2.54 Å."]}, "run_times": ["HSE06 single point, with a search for lower states, in our DFT code, 2 runs (48 atoms): 56 to 144 s each on 8 vCPUs (AMD EPYC).", "HSE06 relaxation, with a search for lower states, in our DFT code, 6 runs (48 atoms): 94 to 1,083 s each on 8 vCPUs (AMD EPYC, Intel Xeon).", "HSE06 band edges of the host in our DFT code (4 atoms): 5 s on 16 vCPUs (AMD EPYC).", "HSE06 relaxation of the host's own cell in our DFT code (4 atoms): 27 s on 8 vCPUs (Intel Xeon).", "HSE06 band edges of the host in our DFT code (4 atoms): 19 s on 8 vCPUs (Intel Xeon).", "DD-RSH-CAM single point, with a search for lower states, in our DFT code, 2 runs (48 atoms): 113 to 187 s each on 8 vCPUs (AMD EPYC, Intel Xeon).", "DD-RSH-CAM relaxation, with a search for lower states, in our DFT code, 6 runs (48 atoms): 138 to 1,625 s each on 8 vCPUs (AMD EPYC, Intel Xeon).", "DD-RSH-CAM band edges of the host in our DFT code (4 atoms): 6 s on 16 vCPUs (AMD EPYC).", "DD-RSH-CAM relaxation of the host's own cell in our DFT code (4 atoms): 16 s on 8 vCPUs (Intel Xeon).", "DD-RSH-CAM band edges of the host in our DFT code (4 atoms): 14 s on 8 vCPUs (Intel Xeon).", "HSE06 single point of a reference in our DFT code, 2 runs (1 to 2 atoms): 7 to 17 s each on 8 vCPUs (AMD EPYC).", "r²SCAN+rVV10 single point, with a search for lower states, in our DFT code, 4 runs (48 atoms): 45 to 126 s each on 8 vCPUs (AMD EPYC, Intel Xeon).", "r²SCAN+rVV10 single point of a reference in our DFT code, 2 runs (1 to 2 atoms): 5 to 7 s each on 8 vCPUs (Intel Xeon)."]}